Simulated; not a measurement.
{"material": "amorphous Ge₂₃Sn₁₄Te₃₂Se₃₁", "family": "infrared chalcogenide glasses", "design": {"base": "Te", "second": "Se", "second_percent": 31, "third": "Sn", "third_percent": 14, "fourth": "Ge", "fourth_percent": 23}, "nominal_atomic_percent": {"Ge": 23.0, "Se": 31.0, "Sn": 14.0, "Te": 32.0}, "method": "One cell of this glass, which learned potentials quenched from the melt and DFT then relaxed. One cell's values scatter about the glass's. The melts were cooled under a load, which was chosen to bring six trial glasses near their measured densities. So fast a quench leaves more disorder than a real glass has, and the composition may really crystallise or unmix. VASP then calculated the cells in r²SCAN+rVV10 at one k-point, without spin. A cell counts as relaxed if no force is over 0.15 eV/Å. A learned potential proposes how the ions follow a strain or a field, and directions in which it slides are pinned. That can leave one cell's modulus a fifth too high. The moduli are Voigt's averages, an upper bound. Neighbours are counted within 0.4 Å of the sum of their covalent radii but not across four-membered rings, and their means are over the atoms. The mean bond length averages each kind of bond's median. The formation energy is from the elements' crystals and molecules, whose runs had their own cutoff and k-meshes, with no correction. The electrons' responses are plain r²SCAN's. The spectrum is of independent electrons on a finer mesh, with the empty bands raised by HSE06's shift. Tauc's line is fitted where α is 100,000 to 400,000 per cm. The index is at 1550 nm, from that spectrum alone. The index leaves out the defects' absorption, below the Tauc gap or under 0.25 eV in r²SCAN. A nearly gapless cell's index can be a fifth from the others'.", "check_against_measurements": {"summary": "Against measurements on chalcogenide films and glasses, this method's mean error, and its root-mean-square error in a change, were: density 3% low and 4% (32 cases, and 1 with no value); Young's modulus 14% low and 20% (32 cases); index 7% high and 11% (18 cases); dielectric constant κ 4% high and 24% (8 cases, and 2 with no value); Tauc gap 22% low and 29% (27 cases). Over amorphous materials of all sorts, they were 1% high and 2% for 50 bond lengths, and 1% high and 13% for 53 coordination numbers. Between like materials the Tauc gap did no better than predicting no change. There were too few cases to judge dielectric constant κ. No formation energy or thermal conductivity was compared.", "properties": {"density": {"bar": "met", "least_change_taken_as_resolved": "10%"}, "Young's modulus": {"bar": "missed, with an error in a change of 20%, against a bar of 13% and 44% for predicting no change", "least_change_taken_as_resolved": "22%"}, "refractive index": {"bar": "missed, with an error in a change of 11%, against a bar of 3.5% and 22% for predicting no change", "least_change_taken_as_resolved": "13%"}, "mean bond length": {"bar": "missed, with an error in a change of 2.7% among films, against a bar of 2% and 22% for predicting no change", "least_change_taken_as_resolved": "4%"}, "mean coordination number": {"bar": "missed, with an error in a change of 13% (15% among films), against a bar of 10% and 69% for predicting no change", "least_change_taken_as_resolved": "17%"}}, "failed": {"Tauc gap, between like materials": "an error in a change of 29%, against a bar of 9% and 24% for predicting no change"}}, "atoms_in_the_cell": {"Ge": 23, "Se": 31, "Sn": 14, "Te": 32}, "density_g_per_cm3": 5.232, "youngs_modulus_gpa": 17.738, "mean_coordination": 2.7, "mean_bond_length_angstrom": 2.639, "formation_energy_ev_per_atom": -0.13, "static_dielectric_constant": 23.212, "refractive_index": 3.884, "tauc_gap_ev": 0.56, "bulk_modulus_gpa": 17.631, "shear_modulus_gpa": 6.657, "electronic_dielectric_constant": 13.104, "hse06_gap_between_levels_at_gamma_ev": 0.734, "failures": [], "structure_from_the_learned_potential": {"cubic_cell_side_angstrom": 14.516, "positions_angstrom": {"Ge": [[8.007, 2.546, 10.965], [2.297, 6.046, 0.018], [13.405, 13.512, 10.021], [4.488, 12.519, 13.225], [4.033, 9.804, 6.386], [13.275, 1.478, 12.536], [9.085, 10.243, 9.77], [13.126, 4.779, 14.073], [14.395, 4.615, 11.927], [7.182, 7.906, 5.62], [0.542, 12.677, 2.535], [3.47, 13.486, 6.86], [7.885, 14.266, 3.135], [10.744, 9.771, 12.259], [6.227, 1.066, 13.952], [12.201, 10.761, 1.372], [2.072, 6.189, 10.544], [3.289, 9.294, 12.727], [9.053, 2.47, 5.048], [1.659, 7.827, 7.189], [9.469, 4.86, 13.232], [6.984, 10.189, 12.534], [11.486, 12.193, 7.746]], "Se": [[9.667, 0.442, 6.036], [11.888, 14.48, 8.43], [1.0, 0.882, 13.047], [2.152, 5.713, 8.225], [2.21, 4.046, 11.573], [6.688, 12.464, 12.112], [7.198, 2.013, 3.626], [12.287, 13.831, 12.164], [11.396, 6.324, 13.485], [3.942, 7.51, 11.222], [7.667, 6.505, 12.822], [1.245, 14.201, 7.509], [0.925, 14.207, 4.256], [5.278, 9.422, 14.035], [3.443, 11.781, 5.15], [9.749, 4.16, 10.815], [13.206, 13.178, 1.129], [9.165, 11.525, 7.766], [6.89, 9.356, 10.269], [2.688, 2.096, 1.639], [12.031, 12.002, 5.437], [6.001, 3.212, 0.448], [14.434, 6.894, 11.202], [4.469, 2.241, 7.996], [10.521, 8.379, 10.286], [2.876, 11.315, 11.631], [4.739, 12.62, 8.665], [9.905, 11.798, 11.348], [2.448, 12.602, 1.09], [0.347, 10.444, 3.279], [6.347, 9.755, 6.883]], "Sn": [[5.547, 0.406, 9.512], [11.942, 0.36, 4.601], [0.239, 12.648, 13.374], [2.954, 10.042, 2.378], [10.564, 5.889, 5.105], [3.593, 14.436, 2.935], [9.495, 10.42, 3.753], [8.823, 3.115, 0.867], [1.231, 2.655, 7.705], [7.844, 6.202, 10.108], [4.201, 3.676, 3.379], [5.176, 5.267, 13.291], [0.229, 11.317, 6.085], [0.334, 2.337, 3.079]], "Te": [[10.971, 3.415, 3.559], [8.262, 0.716, 9.151], [13.73, 8.477, 6.52], [7.186, 8.513, 3.043], [8.555, 6.075, 2.667], [12.875, 2.641, 6.84], [9.572, 8.176, 6.528], [1.761, 3.97, 5.06], [0.216, 5.261, 1.584], [5.796, 3.91, 10.628], [7.281, 12.231, 4.594], [6.032, 5.58, 6.122], [2.566, 9.867, 8.528], [14.256, 7.145, 3.867], [8.678, 1.072, 13.064], [13.332, 11.003, 9.223], [13.072, 2.984, 10.425], [4.756, 0.921, 5.768], [13.015, 9.765, 13.421], [9.621, 11.719, 0.821], [4.151, 6.23, 1.926], [8.939, 9.176, 14.107], [6.155, 13.662, 1.215], [12.51, 5.334, 7.236], [10.242, 14.435, 2.108], [1.549, 8.73, 0.077], [4.318, 0.626, 12.123], [1.322, 0.071, 10.247], [8.394, 4.293, 6.874], [12.14, 2.446, 0.171], [11.692, 7.392, 2.934], [3.219, 7.697, 5.056]]}}, "structure_relaxed_by_dft": {"cubic_cell_side_angstrom": 14.629, "positions_angstrom": {"Ge": [[8.117, 2.466, 11.049], [2.252, 6.227, 14.477], [13.579, 13.575, 9.972], [4.39, 12.855, 13.178], [3.777, 9.763, 6.513], [13.468, 1.288, 12.647], [9.03, 10.41, 9.914], [13.251, 4.727, 14.066], [14.466, 4.51, 11.885], [6.965, 7.917, 5.722], [0.657, 12.819, 2.608], [3.48, 13.525, 6.848], [8.008, 14.332, 3.263], [10.798, 9.967, 12.349], [6.22, 1.193, 13.995], [12.391, 10.93, 1.361], [2.303, 6.019, 10.693], [3.316, 9.456, 12.915], [9.195, 2.632, 5.105], [1.259, 7.371, 7.251], [9.577, 4.815, 13.304], [6.963, 10.447, 12.714], [11.413, 12.327, 7.765]], "Se": [[9.799, 0.652, 6.161], [11.875, 14.547, 8.535], [1.083, 0.816, 13.258], [3.129, 5.603, 8.546], [2.164, 3.929, 11.879], [6.677, 12.732, 12.229], [7.346, 2.008, 3.727], [12.542, 13.73, 12.281], [11.514, 6.284, 13.497], [3.943, 7.592, 11.482], [7.785, 6.5, 13.074], [1.381, 14.375, 7.636], [1.017, 14.393, 4.306], [5.313, 9.635, 14.239], [3.33, 11.762, 5.225], [9.755, 4.22, 10.834], [13.442, 13.338, 1.157], [9.107, 11.574, 7.836], [6.847, 9.529, 10.489], [2.975, 2.079, 1.705], [11.962, 12.263, 5.452], [6.38, 3.315, 0.622], [0.012, 6.683, 10.882], [4.7, 2.236, 7.895], [10.493, 8.554, 10.417], [2.913, 11.398, 11.665], [4.823, 12.627, 8.575], [9.903, 11.983, 11.453], [2.616, 12.675, 1.234], [0.329, 10.587, 3.32], [6.11, 9.714, 7.024]], "Sn": [[5.571, 0.295, 9.426], [12.126, 0.512, 4.887], [0.355, 12.738, 13.51], [2.958, 10.013, 2.531], [10.389, 6.096, 4.714], [3.86, 14.486, 2.929], [9.585, 10.45, 3.985], [9.152, 2.94, 0.771], [1.815, 3.124, 7.848], [7.72, 6.14, 10.325], [4.502, 3.833, 3.325], [5.344, 5.236, 13.625], [0.135, 11.31, 6.259], [0.624, 2.397, 3.139]], "Te": [[11.136, 3.493, 3.577], [8.291, 0.635, 9.215], [13.382, 8.709, 6.378], [7.13, 8.581, 3.146], [8.166, 6.033, 2.739], [13.281, 3.02, 6.901], [9.437, 8.26, 6.442], [2.033, 4.171, 5.066], [0.234, 5.315, 1.412], [5.883, 3.778, 10.826], [7.385, 12.332, 4.78], [5.963, 5.547, 6.235], [2.139, 9.713, 8.489], [14.02, 7.296, 4.035], [8.844, 1.045, 13.143], [13.209, 11.037, 9.167], [13.211, 2.696, 10.467], [4.847, 0.801, 5.702], [13.101, 9.921, 13.432], [9.787, 11.905, 0.933], [4.16, 6.345, 1.738], [8.993, 9.409, 14.201], [6.353, 13.856, 1.259], [11.895, 5.311, 7.225], [10.424, 14.497, 2.313], [1.516, 8.903, 0.12], [4.154, 0.649, 11.789], [1.51, 14.553, 10.301], [8.564, 4.553, 6.852], [12.36, 2.371, 0.142], [11.666, 7.664, 2.691], [3.032, 7.78, 5.068]]}}, "run_times": ["melt and quench on a learned NEP in LAMMPS, and an anneal on PET-MAD-S 1.6, 6 runs (100 atoms): 1,200 to 1,234 s each on 4 vCPUs (AMD EPYC).", "r²SCAN+rVV10 relaxation in VASP, 6 runs (100 atoms): 455 to 1,556 s each on 16 vCPUs (AMD EPYC, Intel Xeon).", "r²SCAN response to a field in VASP, 4 runs (100 atoms): 1,786 to 3,167 s each on 16 vCPUs (AMD EPYC, Intel Xeon).", "r²SCAN+rVV10 force constants in VASP, 4 runs (100 atoms): 485 to 756 s each on 16 vCPUs (AMD EPYC, Intel Xeon).", "r²SCAN+rVV10 elastic constants in VASP, 6 runs (100 atoms): 854 to 1,891 s each on 16 vCPUs (AMD EPYC, Intel Xeon).", "HSE06 levels in VASP, 4 runs (100 atoms): 171 to 296 s each on 16 vCPUs (AMD EPYC, Intel Xeon).", "r²SCAN optical spectrum in VASP, 4 runs (100 atoms): 497 to 714 s each on 16 vCPUs (AMD EPYC, Intel Xeon)."]}